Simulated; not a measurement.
{"material": "amorphous Hf₀.₈Be₀.₂O₁.₈ on Si", "family": "amorphous insulators on silicon, germanium and other cubic channels", "design": {"channel": "Si", "host": "Hf", "guest": "Be", "share": 0.2, "nitrogen": 0}, "what": "one periodic stack of amorphous Hf₀.₈Be₀.₂O₁.₈ and Si(001), with two interfaces", "formula": "Be8Hf32O88Si88", "method": "A stack is periodic, with two abrupt interfaces on Si(001), and has no native oxide, interlayer, hydrogen or fixed charge. The insulator has just enough extra anions to take the electrons of the faces' cut bonds. The insulator was melted and quenched between the faces by the learned potential PET-MAD, with every mass set to 25 u, under restraints that keep the channel whole, its back bonds free of anions, the anions apart and the film unpolarised. Then r²SCAN relaxed it for up to about eight steps at one k-point, with the channel's inner planes held, and lined up the two sides by the potentials at their atoms. The insulator's edges are medians over 6 cells of the glass alone, which PET-MAD quenched and r²SCAN relaxed. They are from PBE0 with 1/ε∞ of exact exchange, in one snapshot of PET-MAD's zero-point and 300 K vibrations. The channel's edges are HSE06's at r²SCAN's lattice, with the valence edge raised as spin–orbit coupling raises r²SCAN's. The code is our DFT code, but for the channel's lattice and spin–orbit shift and the glass's ε∞, which are VASP's.", "check_against_measurements": {"summary": "This method failed its check, against internal photoemission from one group on 12 channels and photoemission from seven groups on silicon. Between channels, a change in the insulator's conduction edge over the channel's valence edge was 0.68 eV off (root mean square), where 0.5 was allowed and predicting no change gives 0.70. A change of insulator was 0.69 eV off for electrons, against 0.64, and 0.87 for holes, against 0.92. Without silica, both were about twice as far off as predicting no change. Against internal photoemission, the conduction edges of insulators other than silica lay 0.5 eV too low on silicon, on average, and 0.5 eV too high on germanium. Barriers for holes were 0.7 eV too high on average, and Al₂O₃'s and HfO₂'s on silicon 0.9 to 2.3 eV too high. Nine of the alloy channels weren't compared, SiGe among them. The channel's gap, which the barrier for electrons subtracts, is unchecked, as are the density, the permittivity and the bonds.", "properties": {}}, "caveats": ["The potential feels no long-range field, and it sets where the ions near the interface end up, and so the interface's dipole. Melting eight pairs again in r²SCAN moved their mean barriers by up to 0.7 eV, and the standard errors leave that out.", "A stack has a gap if r²SCAN gives it over 0.3 eV at its one k-point. The others are averaged in, and the mean is unsound if they are the majority.", "By our own rule, a cell is partly crystallised if its cations' strongest Bragg peak is over half a perfect crystal's. Glassy ones have 0.15 to 0.4 of it, and some lie between.", "The hybrid's gaps of these glasses can miss those of real films by about 2 eV either way. Silica's is 9.9 eV against a measured 8.9 (Afanas'ev and Stesmans, 2000)."], "against_photoemission": "This very pair wasn't compared. In the check's HfO₂ on Si, the insulator's conduction edge over the channel's valence edge is 0.65 eV below the median of 3 series of measurements (whose values span 0.1 eV), and the barrier for holes is 1.12 eV above the median of 6 series of measurements (whose values span 0.6 eV). In the check's Hf₀.₉Si₀.₁O₂ on Si, the insulator's conduction edge over the channel's valence edge is 0.25 eV below one group's measured value, and the barrier for holes is 0.63 eV above one group's measured value. This design may miss by another amount.", "this_stack": {"electron_barrier_ev": 1.752, "hole_barrier_ev": 3.393, "r2scan_gap_at_one_k_point_ev": 1.243}, "mean_of_all_stacks": {"electron_barrier_ev": 1.493, "hole_barrier_ev": 3.652, "percent_with_a_gap": 100.0}, "partly_crystallised": false, "strongest_bragg_peak_of_the_cations": 0.243, "mean_atom_of_the_channel_faces": {"bonds_to_insulator_anions": 2.0, "bonds_to_insulator_cations": 0.0, "bonds_along_the_face": 0.0, "share_with_under_four_bonds": 0.0}, "largest_force_left_ev_angstrom": 0.079, "quench_ps": 14.1, "structure_from_learned_potential": {"lattice_angstrom": [[10.88, 0.0, 0.0], [0.0, 10.88, 0.0], [0.0, 0.0, 29.428]], "sites_fractional": [["Si", 0.0353, 0.0257, 0.4598], ["Si", 0.2378, 0.2392, 0.4639], ["Si", 0.9895, 0.4653, 0.4637], ["Si", 0.2695, 0.782, 0.4646], ["Si", 0.4897, 0.9753, 0.4646], ["Si", 0.7868, 0.2495, 0.4608], ["Si", 0.5303, 0.5311, 0.4654], ["Si", 0.7288, 0.7469, 0.466], ["Si", 0.1326, 0.375, 0.4145], ["Si", 0.3796, 0.1238, 0.4202], ["Si", 0.1371, 0.8817, 0.4141], ["Si", 0.3778, 0.6293, 0.4199], ["Si", 0.6343, 0.3755, 0.4219], ["Si", 0.8859, 0.1182, 0.4114], ["Si", 0.6234, 0.8725, 0.4141], ["Si", 0.8781, 0.6258, 0.4236], ["Si", 0.0051, 0.2525, 0.368], ["Si", 0.2577, 0.0072, 0.3688], ["Si", 0.0009, 0.7501, 0.373], ["Si", 0.2548, 0.5056, 0.3709], ["Si", 0.5039, 0.2529, 0.3736], ["Si", 0.7496, 0.998, 0.3691], ["Si", 0.4973, 0.7488, 0.3693], ["Si", 0.7545, 0.5024, 0.3727], ["Si", 0.125, 0.125, 0.3235], ["Si", 0.375, 0.375, 0.3235], ["Si", 0.125, 0.625, 0.3235], ["Si", 0.375, 0.875, 0.3235], ["Si", 0.625, 0.125, 0.3235], ["Si", 0.875, 0.375, 0.3235], ["Si", 0.625, 0.625, 0.3235], ["Si", 0.875, 0.875, 0.3235], ["Si", 0.0, 0.0, 0.2773], ["Si", 0.25, 0.25, 0.2773], ["Si", 0.0, 0.5, 0.2773], ["Si", 0.25, 0.75, 0.2773], ["Si", 0.5, 0.0, 0.2773], ["Si", 0.75, 0.25, 0.2773], ["Si", 0.5, 0.5, 0.2773], ["Si", 0.75, 0.75, 0.2773], ["Si", 0.125, 0.375, 0.2311], ["Si", 0.375, 0.125, 0.2311], ["Si", 0.125, 0.875, 0.2311], ["Si", 0.375, 0.625, 0.2311], ["Si", 0.625, 0.375, 0.2311], ["Si", 0.875, 0.125, 0.2311], ["Si", 0.625, 0.875, 0.2311], ["Si", 0.875, 0.625, 0.2311], ["Si", 0.0, 0.25, 0.1848], ["Si", 0.25, 0.0, 0.1848], ["Si", 0.0, 0.75, 0.1848], ["Si", 0.25, 0.5, 0.1848], ["Si", 0.5, 0.25, 0.1848], ["Si", 0.75, 0.0, 0.1848], ["Si", 0.5, 0.75, 0.1848], ["Si", 0.75, 0.5, 0.1848], ["Si", 0.125, 0.125, 0.1386], ["Si", 0.375, 0.375, 0.1386], ["Si", 0.125, 0.625, 0.1386], ["Si", 0.375, 0.875, 0.1386], ["Si", 0.625, 0.125, 0.1386], ["Si", 0.875, 0.375, 0.1386], ["Si", 0.625, 0.625, 0.1386], ["Si", 0.875, 0.875, 0.1386], ["Si", 0.0025, 0.9976, 0.0914], ["Si", 0.2475, 0.2495, 0.0916], ["Si", 0.0046, 0.4987, 0.0913], ["Si", 0.2511, 0.7416, 0.0931], ["Si", 0.5072, 0.9964, 0.0914], ["Si", 0.752, 0.243, 0.0909], ["Si", 0.5055, 0.4943, 0.0919], ["Si", 0.7463, 0.7506, 0.0922], ["Si", 0.1267, 0.3736, 0.0417], ["Si", 0.3752, 0.1195, 0.0487], ["Si", 0.1207, 0.8586, 0.0474], ["Si", 0.3766, 0.6166, 0.0468], ["Si", 0.6222, 0.3616, 0.0442], ["Si", 0.8808, 0.1216, 0.0428], ["Si", 0.6305, 0.8726, 0.0408], ["Si", 0.8674, 0.6195, 0.0487], ["Si", 0.9752, 0.2745, 0.9959], ["Si", 0.2654, 0.9721, 0.008], ["Si", 0.975, 0.7507, 0.0005], ["Si", 0.284, 0.4684, 0.9968], ["Si", 0.4796, 0.2494, 0.9976], ["Si", 0.7846, 0.974, 0.9949], ["Si", 0.4738, 0.7635, 0.0006], ["Si", 0.7633, 0.4773, 0.0019], ["Hf", 0.2407, 0.9358, 0.661], ["O", 0.4792, 0.2795, 0.8391], ["Hf", 0.243, 0.4359, 0.8759], ["O", 0.9649, 0.049, 0.7755], ["O", 0.9107, 0.8758, 0.5968], ["O", 0.6744, 0.9786, 0.6066], ["Hf", 0.9185, 0.375, 0.6623], ["Hf", 0.0155, 0.1387, 0.7198], ["O", 0.6773, 0.4131, 0.8688], ["O", 0.3625, 0.0537, 0.8992], ["O", 0.3607, 0.2208, 0.7763], ["O", 0.4174, 0.8588, 0.647], ["O", 0.6877, 0.7832, 0.8956], ["O", 0.68, 0.7067, 0.6301], ["O", 0.8873, 0.8225, 0.7716], ["Hf", 0.0989, 0.4041, 0.7646], ["O", 0.5664, 0.0717, 0.8679], ["O", 0.1263, 0.7926, 0.7817], ["Hf", 0.9738, 0.2062, 0.5445], ["O", 0.2655, 0.4315, 0.8075], ["O", 0.472, 0.4691, 0.7679], ["Hf", 0.1916, 0.9894, 0.9038], ["O", 0.1614, 0.2547, 0.7258], ["O", 0.965, 0.7998, 0.8689], ["O", 0.4068, 0.5444, 0.8751], ["O", 0.0419, 0.4341, 0.8857], ["O", 0.8038, 0.8653, 0.678], ["Hf", 0.8695, 0.7243, 0.6347], ["Hf", 0.9215, 0.6566, 0.7472], ["Hf", 0.2942, 0.8541, 0.7711], ["O", 0.4811, 0.2317, 0.594], ["Be", 0.3803, 0.5176, 0.6157], ["O", 0.8854, 0.8612, 0.9769], ["O", 0.487, 0.6917, 0.9518], ["Hf", 0.8232, 0.9033, 0.8964], ["Hf", 0.5791, 0.6277, 0.7595], ["O", 0.382, 0.876, 0.479], ["O", 0.1128, 0.1525, 0.4782], ["Hf", 0.7284, 0.9979, 0.5414], ["O", 0.1342, 0.2028, 0.5723], ["O", 0.5875, 0.6477, 0.8307], ["O", 0.9957, 0.9765, 0.5108], ["O", 0.867, 0.0968, 0.5796], ["Be", 0.3363, 0.537, 0.7716], ["Hf", 0.3817, 0.1075, 0.8323], ["O", 0.6319, 0.812, 0.7754], ["O", 0.4434, 0.9538, 0.8024], ["O", 0.3573, 0.3305, 0.6617], ["O", 0.8149, 0.0901, 0.7062], ["O", 0.1824, 0.9053, 0.598], ["O", 0.7035, 0.5431, 0.9581], ["O", 0.2135, 0.9821, 0.8262], ["O", 0.2861, 0.0071, 0.7273], ["O", 0.7533, 0.0192, 0.9434], ["Be", 0.3621, 0.4106, 0.5295], ["O", 0.9003, 0.3435, 0.4799], ["O", 0.8765, 0.5373, 0.6261], ["O", 0.1859, 0.6174, 0.8684], ["O", 0.0167, 0.035, 0.8776], ["Hf", 0.0212, 0.5035, 0.5788], ["O", 0.8385, 0.2467, 0.8668], ["O", 0.0188, 0.2269, 0.9469], ["Be", 0.5848, 0.6173, 0.6499], ["O", 0.7526, 0.5976, 0.7394], ["Hf", 0.7506, 0.9544, 0.754], ["Hf", 0.0224, 0.9128, 0.8142], ["O", 0.7317, 0.336, 0.667], ["O", 0.1809, 0.7623, 0.5085], ["O", 0.9113, 0.2979, 0.7291], ["Hf", 0.0705, 0.8431, 0.5548], ["O", 0.2315, 0.5262, 0.7342], ["O", 0.0139, 0.6664, 0.9572], ["O", 0.3151, 0.621, 0.6418], ["O", 0.7792, 0.1614, 0.5062], ["O", 0.976, 0.5391, 0.7966], ["O", 0.4227, 0.7798, 0.8656], ["O", 0.213, 0.2454, 0.8734], ["O", 0.7332, 0.3507, 0.7892], ["O", 0.5243, 0.5027, 0.6288], ["O", 0.7636, 0.9464, 0.8357], ["O", 0.4657, 0.4811, 0.5099], ["O", 0.0023, 0.7093, 0.6848], ["Hf", 0.6596, 0.5801, 0.8946], ["O", 0.6327, 0.6361, 0.4802], ["Hf", 0.8596, 0.4191, 0.8352], ["O", 0.3831, 0.6794, 0.785], ["O", 0.0085, 0.4944, 0.7112], ["Hf", 0.3274, 0.6908, 0.9138], ["Be", 0.4151, 0.3509, 0.7967], ["O", 0.5277, 0.1784, 0.9532], ["Hf", 0.6589, 0.2294, 0.8424], ["O", 0.5206, 0.6806, 0.6937], ["Be", 0.3833, 0.7273, 0.6719], ["Hf", 0.5836, 0.8584, 0.8387], ["Hf", 0.5466, 0.3247, 0.645], ["Hf", 0.0157, 0.6288, 0.8926], ["O", 0.5392, 0.23, 0.7053], ["O", 0.0532, 0.4993, 0.5117], ["O", 0.3698, 0.872, 0.9878], ["O", 0.1881, 0.0387, 0.9679], ["Hf", 0.0252, 0.229, 0.8799], ["O", 0.252, 0.5254, 0.9463], ["O", 0.7631, 0.837, 0.5091], ["O", 0.2906, 0.11, 0.6478], ["O", 0.5686, 0.0152, 0.5091], ["O", 0.0221, 0.6844, 0.5855], ["O", 0.1969, 0.8183, 0.9171], ["Hf", 0.2968, 0.2524, 0.5999], ["Be", 0.4391, 0.6498, 0.8376], ["Hf", 0.3444, 0.1901, 0.7105], ["O", 0.8391, 0.5788, 0.8734], ["O", 0.9676, 0.1987, 0.6532], ["Hf", 0.6027, 0.8735, 0.6563], ["O", 0.3178, 0.4335, 0.5791], ["O", 0.6833, 0.1218, 0.783], ["Hf", 0.8831, 0.0198, 0.6426], ["O", 0.9211, 0.3485, 0.58], ["O", 0.2998, 0.2941, 0.5094], ["O", 0.8696, 0.3793, 0.9858], ["O", 0.1089, 0.4556, 0.6348], ["O", 0.014, 0.3066, 0.8134], ["Be", 0.4942, 0.0953, 0.9146], ["O", 0.2631, 0.7729, 0.703], ["Hf", 0.1596, 0.5977, 0.6795], ["O", 0.0506, 0.9904, 0.6766], ["O", 0.3805, 0.3578, 0.983], ["O", 0.6046, 0.9674, 0.7112], ["Hf", 0.7222, 0.2452, 0.7321]]}, "structure_after_r2scan": {"lattice_angstrom": [[10.88, 0.0, 0.0], [0.0, 10.88, 0.0], [0.0, 0.0, 29.428]], "sites_fractional": [["Si", 0.0264, 0.0357, 0.4592], ["Si", 0.2356, 0.2415, 0.4658], ["Si", 0.9857, 0.4703, 0.4625], ["Si", 0.2639, 0.7914, 0.4655], ["Si", 0.4896, 0.9755, 0.4653], ["Si", 0.7786, 0.2562, 0.4582], ["Si", 0.5259, 0.5362, 0.4644], ["Si", 0.7269, 0.7467, 0.4655], ["Si", 0.1328, 0.3778, 0.4156], ["Si", 0.3798, 0.1268, 0.4221], ["Si", 0.1315, 0.8883, 0.4149], ["Si", 0.3731, 0.6359, 0.4206], ["Si", 0.6286, 0.3813, 0.4208], ["Si", 0.8809, 0.1252, 0.4102], ["Si", 0.622, 0.874, 0.4144], ["Si", 0.8759, 0.6286, 0.4228], ["Si", 0.007, 0.2547, 0.3677], ["Si", 0.258, 0.0091, 0.3696], ["Si", 0.0014, 0.7518, 0.3727], ["Si", 0.2555, 0.5072, 0.371], ["Si", 0.5025, 0.253, 0.3732], ["Si", 0.7489, 0.998, 0.3688], ["Si", 0.4967, 0.7498, 0.3693], ["Si", 0.754, 0.5033, 0.3719], ["Si", 0.125, 0.125, 0.3235], ["Si", 0.375, 0.375, 0.3235], ["Si", 0.125, 0.625, 0.3235], ["Si", 0.375, 0.875, 0.3235], ["Si", 0.625, 0.125, 0.3235], ["Si", 0.875, 0.375, 0.3235], ["Si", 0.625, 0.625, 0.3235], ["Si", 0.875, 0.875, 0.3235], ["Si", 0.0, 0.0, 0.2773], ["Si", 0.25, 0.25, 0.2773], ["Si", 0.0, 0.5, 0.2773], ["Si", 0.25, 0.75, 0.2773], ["Si", 0.5, 0.0, 0.2773], ["Si", 0.75, 0.25, 0.2773], ["Si", 0.5, 0.5, 0.2773], ["Si", 0.75, 0.75, 0.2773], ["Si", 0.125, 0.375, 0.2311], ["Si", 0.375, 0.125, 0.2311], ["Si", 0.125, 0.875, 0.2311], ["Si", 0.375, 0.625, 0.2311], ["Si", 0.625, 0.375, 0.2311], ["Si", 0.875, 0.125, 0.2311], ["Si", 0.625, 0.875, 0.2311], ["Si", 0.875, 0.625, 0.2311], ["Si", 0.0, 0.25, 0.1848], ["Si", 0.25, 0.0, 0.1848], ["Si", 0.0, 0.75, 0.1848], ["Si", 0.25, 0.5, 0.1848], ["Si", 0.5, 0.25, 0.1848], ["Si", 0.75, 0.0, 0.1848], ["Si", 0.5, 0.75, 0.1848], ["Si", 0.75, 0.5, 0.1848], ["Si", 0.125, 0.125, 0.1386], ["Si", 0.375, 0.375, 0.1386], ["Si", 0.125, 0.625, 0.1386], ["Si", 0.375, 0.875, 0.1386], ["Si", 0.625, 0.125, 0.1386], ["Si", 0.875, 0.375, 0.1386], ["Si", 0.625, 0.625, 0.1386], ["Si", 0.875, 0.875, 0.1386], ["Si", 0.0008, 0.0001, 0.0914], ["Si", 0.2461, 0.2494, 0.0907], ["Si", 0.0021, 0.5004, 0.0912], ["Si", 0.2495, 0.7437, 0.0931], ["Si", 0.5046, 0.9978, 0.0915], ["Si", 0.7492, 0.2467, 0.0908], ["Si", 0.5035, 0.4962, 0.0917], ["Si", 0.7436, 0.7523, 0.0917], ["Si", 0.1228, 0.3761, 0.041], ["Si", 0.3738, 0.1176, 0.0472], ["Si", 0.1169, 0.8597, 0.0475], ["Si", 0.3748, 0.6196, 0.0464], ["Si", 0.6189, 0.365, 0.0434], ["Si", 0.8788, 0.1263, 0.043], ["Si", 0.6234, 0.8745, 0.04], ["Si", 0.8642, 0.6209, 0.048], ["Si", 0.9702, 0.279, 0.995], ["Si", 0.2611, 0.969, 0.0071], ["Si", 0.9671, 0.7581, 0.001], ["Si", 0.2773, 0.4767, 0.9969], ["Si", 0.4725, 0.2559, 0.9973], ["Si", 0.777, 0.9812, 0.9969], ["Si", 0.4705, 0.7611, 0.9978], ["Si", 0.7579, 0.4823, 0.0005], ["Hf", 0.2167, 0.962, 0.6584], ["O", 0.4517, 0.3033, 0.8378], ["Hf", 0.2237, 0.4586, 0.8762], ["O", 0.938, 0.0689, 0.7732], ["O", 0.8847, 0.8973, 0.5928], ["O", 0.6643, 0.9993, 0.6052], ["Hf", 0.8921, 0.3976, 0.6609], ["Hf", 0.9911, 0.1627, 0.7182], ["O", 0.6483, 0.4389, 0.8674], ["O", 0.3389, 0.0825, 0.8971], ["O", 0.3359, 0.2477, 0.7737], ["O", 0.3938, 0.8854, 0.6448], ["O", 0.6671, 0.8062, 0.895], ["O", 0.6561, 0.7292, 0.6289], ["O", 0.8643, 0.8425, 0.7714], ["Hf", 0.0741, 0.4303, 0.7638], ["O", 0.5447, 0.0922, 0.8655], ["O", 0.1051, 0.8168, 0.7814], ["Hf", 0.9486, 0.235, 0.5426], ["O", 0.2394, 0.4576, 0.8073], ["O", 0.4448, 0.4949, 0.767], ["Hf", 0.1668, 0.0258, 0.9056], ["O", 0.1355, 0.2811, 0.7249], ["O", 0.9428, 0.8206, 0.8679], ["O", 0.3844, 0.5703, 0.8738], ["O", 0.0234, 0.4554, 0.8858], ["O", 0.7841, 0.8843, 0.677], ["Hf", 0.8457, 0.7464, 0.632], ["Hf", 0.895, 0.6798, 0.7445], ["Hf", 0.2701, 0.8801, 0.7686], ["O", 0.4626, 0.2535, 0.5927], ["Be", 0.3584, 0.5416, 0.6144], ["O", 0.8763, 0.8692, 0.9796], ["O", 0.4848, 0.6922, 0.948], ["Hf", 0.8036, 0.9252, 0.895], ["Hf", 0.5525, 0.6547, 0.7587], ["O", 0.3789, 0.8808, 0.4813], ["O", 0.1124, 0.1535, 0.4789], ["Hf", 0.7357, 0.0, 0.5402], ["O", 0.1086, 0.2371, 0.5708], ["O", 0.5662, 0.672, 0.8297], ["O", 0.9725, 0.989, 0.5092], ["O", 0.8548, 0.119, 0.5787], ["Be", 0.3108, 0.5637, 0.7717], ["Hf", 0.3501, 0.1308, 0.8292], ["O", 0.6088, 0.8377, 0.7744], ["O", 0.4169, 0.975, 0.8016], ["O", 0.3333, 0.3547, 0.6588], ["O", 0.7912, 0.1125, 0.7042], ["O", 0.1543, 0.9241, 0.5966], ["O", 0.6969, 0.551, 0.9572], ["O", 0.1882, 0.0137, 0.8226], ["O", 0.2614, 0.0344, 0.725], ["O", 0.7441, 0.0318, 0.9462], ["Be", 0.354, 0.4224, 0.5289], ["O", 0.8935, 0.3497, 0.479], ["O", 0.8552, 0.5601, 0.6261], ["O", 0.1663, 0.6406, 0.8718], ["O", 0.9909, 0.0584, 0.8755], ["Hf", 0.0016, 0.5217, 0.5781], ["O", 0.8118, 0.2743, 0.8659], ["O", 0.0126, 0.2334, 0.9448], ["Be", 0.5602, 0.6419, 0.6495], ["O", 0.7256, 0.6237, 0.7371], ["Hf", 0.7302, 0.9765, 0.7523], ["Hf", 0.0004, 0.937, 0.8134], ["O", 0.707, 0.36, 0.6663], ["O", 0.1721, 0.7761, 0.5093], ["O", 0.8851, 0.3203, 0.728], ["Hf", 0.0508, 0.8568, 0.5516], ["O", 0.2058, 0.5549, 0.7343], ["O", 0.0056, 0.682, 0.9554], ["O", 0.2924, 0.646, 0.6401], ["O", 0.7698, 0.1705, 0.5043], ["O", 0.9479, 0.565, 0.7953], ["O", 0.406, 0.8032, 0.8675], ["O", 0.188, 0.2649, 0.8703], ["O", 0.7038, 0.3736, 0.7875], ["O", 0.5006, 0.5272, 0.6287], ["O", 0.7414, 0.9698, 0.8351], ["O", 0.4608, 0.4845, 0.5086], ["O", 0.9794, 0.7323, 0.6825], ["Hf", 0.6305, 0.605, 0.8971], ["O", 0.6299, 0.6379, 0.4807], ["Hf", 0.8276, 0.4458, 0.8335], ["O", 0.3592, 0.7061, 0.7854], ["O", 0.9855, 0.5175, 0.7098], ["Hf", 0.3068, 0.7181, 0.9148], ["Be", 0.39, 0.3759, 0.795], ["O", 0.5162, 0.1912, 0.951], ["Hf", 0.6314, 0.2544, 0.841], ["O", 0.4951, 0.7082, 0.6923], ["Be", 0.3597, 0.7545, 0.6696], ["Hf", 0.5617, 0.8845, 0.8379], ["Hf", 0.5232, 0.348, 0.6432], ["Hf", 0.9913, 0.6488, 0.8909], ["O", 0.5137, 0.2533, 0.7036], ["O", 0.0429, 0.5031, 0.5122], ["O", 0.3545, 0.8595, 0.9819], ["O", 0.1819, 0.049, 0.9709], ["Hf", 0.9992, 0.2553, 0.8772], ["O", 0.245, 0.5373, 0.9469], ["O", 0.7661, 0.8322, 0.5091], ["O", 0.2676, 0.1345, 0.6447], ["O", 0.5723, 0.0115, 0.5094], ["O", 0.9951, 0.7027, 0.5824], ["O", 0.1813, 0.8531, 0.9116], ["Hf", 0.2767, 0.2754, 0.5957], ["Be", 0.419, 0.6757, 0.8377], ["Hf", 0.3189, 0.2167, 0.7078], ["O", 0.8132, 0.6003, 0.8736], ["O", 0.9432, 0.221, 0.6525], ["Hf", 0.5803, 0.8974, 0.6533], ["O", 0.3022, 0.4575, 0.5767], ["O", 0.6596, 0.1434, 0.7812], ["Hf", 0.8604, 0.0416, 0.6411], ["O", 0.8937, 0.3721, 0.5807], ["O", 0.2928, 0.2979, 0.513], ["O", 0.8648, 0.3842, 0.9845], ["O", 0.0904, 0.4795, 0.6337], ["O", 0.9859, 0.3339, 0.812], ["Be", 0.4725, 0.1168, 0.9114], ["O", 0.24, 0.7986, 0.7012], ["Hf", 0.1373, 0.6226, 0.6782], ["O", 0.0276, 0.0131, 0.6754], ["O", 0.3739, 0.3657, 0.984], ["O", 0.5853, 0.9887, 0.7086], ["Hf", 0.6968, 0.266, 0.7306]]}, "definitions": "The barrier for holes is the channel's valence edge less the insulator's, and that for electrons is the insulator's conduction edge less the channel's. By our own rule, the glass's valence edge passes over one filled level for every 20 anions, which in oxides usually puts it 0.2 to 0.7 eV under the highest, and with nitrogen can put it further. Its conduction edge passes over up to as many empty levels that are spread over fewer than ten atoms.", "run_times": ["r²SCAN and HSE06 on the channel's crystal in our DFT code (8 atoms): 26 s on 16 vCPUs (Intel Xeon).", "melt, quench and vibrations of the glass with PET-MAD, 6 runs (98 atoms): 2,570 to 3,251 s each on 4 vCPUs (AMD EPYC).", "r²SCAN relaxation of the glass in our DFT code, 6 runs (98 atoms): 114 to 414 s each on 16 vCPUs (AMD EPYC, Intel Xeon).", "levels of the glass in our DFT code, once with HSE06 and twice with dielectric-dependent PBE0, 6 runs (98 atoms): 385 to 1,327 s each on 16 vCPUs (AMD EPYC, Intel Xeon).", "melt and quench of the insulator on the channel with PET-MAD, 10 runs (216 atoms): 940 to 1,894 s each on 16 vCPUs (AMD EPYC).", "r²SCAN relaxation of the stack in our DFT code, 10 runs (216 atoms): 102 to 387 s each on 16 vCPUs (AMD EPYC, Intel Xeon)."]}